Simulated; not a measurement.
{"formula": "LiSnS2", "space_group": "R-3m", "property": "plasma frequency and Fermi velocity", "method": {"name": "r²SCAN", "program": "The DFT code and BoltzTraP2 26.3.1", "known_error": "In our tests on 28 metals, its plasma frequencies missed the measured ones by 13% in the median and were mostly too high, most of all in the magnets Fe and FeSn, at 1.7 and 2.6 times the measured."}, "notes": ["BoltzTraP2 interpolated the bands from 290 irreducible k-points. The sums over the Fermi surface are at 300 K, without spin–orbit coupling. The plasma frequency is Drude's, unscreened. All electrons are taken to have one mean free path λ, which isn't calculated. Correlations that make electrons heavier are left out.", "The remaining notes are on the crystal's structure and ground state.", "A real form can lie above another if it is made at high pressure or temperature. DFT can also misrank two forms, as r²SCAN puts rutile above anatase, and hcp Co above bcc."], "caution": "The crystal's structure or ground state is in some doubt; see the notes after the results.", "values": {"plasma_frequency_eV": 3.54, "rms_fermi_velocity_1e5_m_per_s": 5.14, "resistivity_times_mean_free_path_1e-16_ohm_m2": 20.4, "lowest_plasma_frequency_eV": 3.22, "highest_plasma_frequency_eV": 3.68, "resistivity_times_mean_free_path_along_best_axis_1e-16_ohm_m2": 19.1, "resistivity_times_mean_free_path_along_worst_axis_1e-16_ohm_m2": 23.7}, "structure": {"cell": {"a": 3.785, "c": 18.804}, "sites": [["Li", "3a", 0, 0, 0], ["Sn", "3b", 0, 0, 0.5], ["S", "6c", 0, 0, 0.2521]], "relaxed_in": "r²SCAN", "starting_structure": "a calculated one from the Materials Project"}, "ground_state": {"method": "r²SCAN", "program": "dft", "energy_above_hull_meV_per_atom": 97, "magnetic_order": "none"}, "notes_on_the_results": {"notes": ["The plasma frequency is 3.68 eV in the ab plane and 3.22 along c, with a root mean square of 3.54. On their own k-mesh, these sums have 0.35 states per eV and atom at the Fermi level.", "The resistivity times λ is 19.1 × 10⁻¹⁶ Ω m² in the ab plane and 23.7 along c, with a harmonic mean of 20.4.", "The remaining notes are on the crystal's structure and ground state.", "Another structure of this formula, one from Alexandria in space group I-42m, lies 33 meV per atom below the crystal."]}, "run_times": {"this_property": ["r²SCAN single point with band energies, 3 runs (4 atoms, 784 k-points): from 8 s (bands at 98 k-points) to 10 s (bands at 290 k-points) on 4 vCPUs (AMD EPYC), summing to 27 s.", "BoltzTraP2, band interpolation and Boltzmann transport, 2 runs (4 atoms, 1 band): 2 s (98 irreducible k-points) and 2 s (290 irreducible k-points) on 4 vCPUs (AMD EPYC).", "Together these used 2.1 vCPU-minutes."]}}